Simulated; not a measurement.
{"formula": "Sr3CrSb2O9", "space_group": "P-3m1", "property": "Bader charges", "method": {"name": "r²SCAN+U (U = 1 eV on Cr), with Bader's analysis of the density", "program": "our DFT code", "known_error": "In our tests on over 100 crystals, our DFT code's and VASP's mean charges of an element differed by 0.01 e in the median, and by about 0.3 e at most, in perchlorates, where our DFT code's match a calculation with all the electrons."}, "notes": ["A Bader charge is not an oxidation state: in a salt it's usually smaller, and in an alloy it also counts how the atoms share the space.", "Our own script averages the atoms' charges, and gives any maximum of the density on a bond between two like atoms of a non-metal or metalloid to those atoms.", "Electrons between the atoms, as in an electride, count as an atom's unless the density has a maximum there.", "The values leave out spin–orbit coupling.", "The remaining notes are on the crystal's structure and ground state.", "r²SCAN+U can choose the wrong magnetic order, or give one to a crystal that really has none."], "caution": "The crystal's structure or ground state is in some doubt; see the notes after the results.", "structure": {"cell": {"a": 5.681, "c": 6.974}, "sites": [["Sr", "1a", 0, 0, 0], ["Sr", "2d", "1/3", "2/3", 0.3426], ["Cr", "1b", 0, 0, 0.5], ["Sb", "2d", "1/3", "2/3", 0.8247], ["O", "3e", 0.5, 0, 0], ["O", "6i", 0.1665, 0.8335, 0.6667]], "relaxed_in": "r²SCAN+U (U = 1 eV on Cr)", "starting_structure": "a calculated one from the Alexandria database"}, "values": {"mean_charges_e": {"Sr": 1.64, "Cr": 1.83, "Sb": 2.85, "O": -1.39}, "mean_basin_volumes_Å3": {"Sr": 16.4, "Cr": 7.8, "Sb": 9.3, "O": 13.2}}, "ground_state": {"method": "r²SCAN+U", "program": "our DFT code", "energy_above_hull_meV_per_atom": 93, "magnetic_order": "ferromagnetic"}, "notes_on_the_results": {"notes": ["The remaining notes are on the crystal's structure and ground state.", "The ground state's Fermi level lies about 1.4 eV above a gap of about 0.6 eV, with 1 electron between them for every 15 atoms.", "The crystal comes out as a metal with its U, which suits insulators: a U favours moments, and an order of charges or orbitals that would open a gap can be missed."]}, "run_times": {"this_property": ["Our DFT code, r²SCAN+U single point with Bader charges (15 atoms, 576 k-points, spin-polarised): 24 s on 16 vCPUs (Intel Xeon)."]}}